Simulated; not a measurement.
{"material": "amorphous SiO₂/largely crystalline HfO₂ with an oxide layer of 50% Dy and 50% P", "family": "dipole layers between amorphous silica and largely crystalline hafnia", "design": {"dopant": "Dy", "codopant": "P", "share": 50}, "added_cations_1e14_per_cm2": {"Dy": 3.63, "P": 3.63}, "method": "Learned potentials made this structure. NEP89 quenched the two films, and PET-MAD relaxed them, and then, with every mass set to 25 u, melted the middle of the stack at 5000 K, held it at 3200 K for 4.5 ps, cooled it to 1400 K in 9 ps and then to 100 K, and relaxed it. r²SCAN in our DFT code at 500 eV (PAW, Γ point, dipole correction) then relaxed it for up to 12 steps, towards 0.12 eV/Å. Atoms tagged 0 stayed where the potentials put them, and those tagged 2 moved as one body. The undoped stacks' and crystalline oxides' values were calculated beforehand in our DFT code, with the same PAW files. A threshold shift is the vacuum step of a blank, which is the same stack with a layer of HfO₂, less this stack's. The learned potential is poor for open 4f shells, so it melted Y in place of Dy, and only the DFT relaxation tells the two apart. There Dy is trivalent, with its 4f electrons held in the core, so their levels are left out of the gap. In trials with P alone, no chain of bonds joined the silica to the hafnia in 3 of 16 cells. The shift of such a cell is that of two separate faces with the oxide between them, and not of a bonded gate stack.", "check_against_measurements": "This method missed its check: for six elements, differences between mean shifts were 0.32 V off, where 0.25 was allowed and predicting no change gives 0.44. That supports a large change's direction, and not its size. The other quantities are unchecked. Measured with Dy alone, in other stacks: about −0.25 V from a 1 nm cap, of which an unknown share reached the interface (Van Elshocht et al., Journal of Vacuum Science and Technology B 27, 209, 2009). No measured shift was compared for P.", "limits": "There is no silicon channel, gate metal or fixed charge, and the layer was put at the interface by hand. The potentials have no explicit long-range electrostatics. PET-MAD's energies favour large dipoles more than r²SCAN's do, so it probably exaggerates differences between layers. The slab's free faces can set its gap. The melt's height is fixed by an assumed volume for each oxide, which the added thickness mostly repeats.", "note": "This is one small glass. Its step scatters from glass to glass by 0.6 to 1.2 V, depending on the layer, so only the mean of many is a prediction. A state's shares are as our DFT code divides it among the atoms, and another division would give other shares.", "caution": "Some of these results are doubtful; see the notes after them.", "zero_of_the_shifts": "The blank only adds HfO₂ to HfO₂, which should shift nothing, yet its vacuum step lies 0.26 ± 0.05 V from that of the stack with no layer, for an unknown cause. So the zero of these shifts is unsure by about that much, and those from the blank were mostly more negative than the measured ones. This layer's mean shift is negative from the blank and positive from the stack with no layer, so the calculation doesn't show which way it moves a threshold.", "threshold_shift_of_all_cells_V": {"mean": -0.204, "standard_error": 0.08, "cells": 128, "mean_from_the_stack_with_no_layer": 0.061}, "r2SCAN": {"vacuum_step_hafnia_less_silica_eV": -0.218, "slab_gap_eV": 4.079, "highest_filled_state_shares": {"O": 0.95, "Si": 0.0, "Hf": 0.05, "Dy": 0.0, "P": 0.0}, "lowest_empty_state_shares": {"O": 0.5, "Si": 0.0, "Hf": 0.38, "Dy": 0.11, "P": 0.0}, "threshold_shift_V": -1.196, "largest_force_left_eV_per_angstrom": 0.108, "dopants": {"Dy": {"effective_coordination_number": 5.91, "oxygen_bond_angstrom": 2.333, "share_of_its_oxygens_on_Si": 0.08, "share_of_its_oxygens_on_Hf": 0.88}, "P": {"effective_coordination_number": 3.89, "oxygen_bond_angstrom": 1.531, "share_of_its_oxygens_on_Si": 0.47, "share_of_its_oxygens_on_Hf": 0.33}}, "Si_O_Si_bridges": 43, "oxygens_on_one_Si": 10, "O_O_bonds": 0}, "structure_from_the_learned_potentials": {"cell_angstrom": [10.5, 10.5, 30.0], "elements": "O O O O O Si Si O Si Si Si O Si Si O O O Si O Si Si O O Si Si Si O O O O O Si O O O O O O O O Si O O O Si O O O O O O O O Si O O O Si Si O Si Si Si O Si O Si O O O O O Hf O O O Hf O Hf O O O O O O O Hf O O O Hf Hf O O O O Hf O O O O O O Hf Hf O Hf O Hf O O Hf O O Hf Hf O O Hf O Hf O Hf O Hf O Hf O O Hf O Hf O O Hf O O O O O O O Hf Hf O O O Dy O O Dy O O P O Dy O Dy O O P P P O O O O O", "tags": "101011000000111100101101001100010011001110100001010111001011010010110110211222221212112212212221212111111112222111222112211211122212121221211211111111111111111111111111", "positions_angstrom": [[0.563, 8.478, 11.981], [6.463, 9.793, 5.496], [8.621, 6.56, 12.353], [7.145, 3.904, 5.876], [6.916, 4.525, 12.389], [9.395, 0.777, 9.288], [5.062, 9.721, 6.334], [4.737, 3.018, 6.42], [2.286, 0.317, 6.413], [1.471, 7.931, 7.682], [6.609, 5.971, 8.769], [3.157, 4.156, 8.15], [2.876, 5.398, 12.204], [2.151, 4.23, 14.842], [1.284, 8.166, 9.321], [4.472, 5.772, 12.104], [5.326, 6.929, 8.394], [5.747, 4.28, 6.611], [1.881, 6.492, 12.777], [3.699, 2.698, 7.609], [0.876, 9.175, 10.546], [5.02, 3.601, 10.827], [3.79, 0.089, 5.777], [5.678, 4.938, 11.419], [8.681, 3.822, 6.444], [6.807, 9.943, 8.763], [10.089, 10.036, 10.057], [4.348, 9.156, 11.84], [4.597, 8.189, 6.224], [6.177, 4.528, 8.162], [0.676, 4.201, 8.788], [4.093, 2.376, 10.341], [8.748, 3.639, 8.064], [8.982, 10.395, 5.556], [2.776, 4.198, 13.316], [6.545, 5.841, 10.362], [1.889, 9.407, 7.125], [8.011, 6.479, 8.048], [9.811, 2.186, 9.968], [7.746, 0.658, 9.318], [2.152, 4.147, 9.459], [4.516, 2.015, 8.828], [2.959, 0.269, 13.48], [9.978, 0.842, 7.772], [9.97, 1.032, 6.157], [5.452, 10.163, 7.873], [8.366, 7.775, 5.733], [2.508, 2.759, 10.252], [2.732, 6.909, 7.43], [2.11, 10.193, 10.916], [0.962, 0.732, 5.549], [4.612, 7.112, 16.827], [4.234, 1.178, 11.392], [1.034, 7.725, 13.362], [9.45, 2.54, 5.797], [2.49, 1.681, 7.287], [6.479, 7.808, 12.387], [7.912, 9.303, 6.074], [5.928, 9.118, 11.572], [6.371, 9.033, 10.035], [9.066, 6.73, 6.788], [8.462, 4.916, 12.095], [4.341, 6.862, 7.084], [4.889, 5.607, 6.18], [3.348, 10.439, 11.9], [9.337, 5.275, 6.106], [9.711, 3.68, 9.375], [7.46, 0.294, 14.496], [0.046, 7.358, 7.118], [2.387, 5.222, 10.644], [9.128, 4.573, 10.653], [7.828, 9.237, 7.708], [9.719, 9.358, 22.964], [2.003, 5.642, 15.568], [10.052, 2.242, 20.856], [0.332, 0.608, 22.685], [7.05, 7.608, 24.056], [5.899, 2.358, 24.495], [4.46, 2.356, 22.975], [3.091, 9.35, 24.437], [4.929, 0.296, 18.536], [0.647, 5.859, 24.501], [3.993, 9.713, 15.56], [5.9, 5.862, 24.495], [3.493, 5.188, 18.336], [7.263, 5.425, 17.282], [7.051, 4.109, 24.061], [3.09, 5.853, 24.449], [9.271, 9.248, 20.89], [0.332, 4.106, 22.688], [9.716, 2.358, 22.967], [0.498, 10.108, 17.396], [3.054, 0.607, 22.49], [5.58, 4.106, 22.679], [3.091, 2.349, 24.454], [6.805, 9.519, 17.031], [9.718, 5.858, 22.964], [1.66, 1.202, 18.01], [0.647, 2.356, 24.504], [3.802, 2.533, 18.606], [4.551, 2.214, 20.847], [4.271, 9.385, 20.88], [8.545, 9.015, 12.99], [3.527, 7.639, 20.295], [2.088, 3.091, 17.758], [1.744, 7.025, 19.702], [8.423, 3.812, 17.392], [5.581, 7.604, 22.669], [4.462, 5.854, 22.974], [3.057, 7.594, 22.489], [8.338, 2.362, 24.433], [10.335, 7.812, 19.706], [8.426, 3.578, 19.313], [1.792, 3.659, 19.852], [1.799, 7.604, 24.074], [1.798, 4.103, 24.08], [8.307, 4.108, 22.476], [0.068, 3.982, 17.943], [5.522, 5.824, 18.178], [8.307, 0.612, 22.476], [7.048, 0.609, 24.058], [9.921, 5.95, 20.688], [3.752, 4.018, 20.212], [8.338, 9.359, 24.425], [10.248, 4.088, 20.014], [7.302, 0.519, 19.839], [7.955, 0.46, 16.46], [3.055, 4.096, 22.496], [0.648, 9.356, 24.502], [4.464, 9.355, 22.967], [8.52, 7.797, 18.857], [1.8, 0.604, 24.076], [9.438, 9.651, 16.136], [0.335, 7.609, 22.68], [5.925, 1.978, 19.096], [5.9, 9.358, 24.488], [8.339, 5.862, 24.428], [3.158, 8.816, 18.452], [8.309, 7.606, 22.473], [7.054, 2.188, 17.363], [5.528, 7.586, 19.21], [5.578, 0.608, 22.673], [9.301, 0.618, 20.032], [4.871, 9.081, 17.34], [2.305, 8.514, 14.137], [9.36, 5.081, 15.689], [4.31, 5.874, 20.863], [9.095, 7.431, 16.227], [9.219, 4.143, 13.31], [2.79, 3.189, 15.888], [2.383, 6.807, 17.317], [8.968, 0.97, 12.534], [0.574, 9.853, 19.448], [9.651, 3.886, 14.779], [8.928, 2.728, 15.493], [7.148, 8.65, 20.348], [0.629, 3.549, 14.633], [3.103, 0.523, 19.783], [1.603, 10.405, 15.616], [5.692, 4.082, 19.261], [7.971, 0.066, 13.077], [7.824, 7.632, 13.161], [2.711, 9.875, 14.748], [0.405, 7.961, 17.572], [6.646, 10.424, 12.229], [10.405, 7.475, 14.432], [7.558, 7.284, 14.577], [9.404, 0.833, 17.993]]}, "structure_after_r2SCAN": {"cell_angstrom": [10.5, 10.5, 30.0], "elements": "O O O O O Si Si O Si Si Si O Si Si O O O Si O Si Si O O Si Si Si O O O O O Si O O O O O O O O Si O O O Si O O O O O O O O Si O O O Si Si O Si Si Si O Si O Si O O O O O Hf O O O Hf O Hf O O O O O O O Hf O O O Hf Hf O O O O Hf O O O O O O Hf Hf O Hf O Hf O O Hf O O Hf Hf O O Hf O Hf O Hf O Hf O Hf O O Hf O Hf O O Hf O O O O O O O Hf Hf O O O Dy O O Dy O O P O Dy O Dy O O P P P O O O O O", "tags": "101011000000111100101101001100010011001110100001010111001011010010110110211222221212112212212221212111111112222111222112211211122212121221211211111111111111111111111111", "positions_angstrom": [[0.766, 8.532, 11.948], [6.463, 9.793, 5.496], [8.731, 6.546, 12.27], [7.145, 3.904, 5.876], [6.978, 4.563, 12.395], [9.404, 0.772, 9.299], [5.062, 9.721, 6.334], [4.737, 3.018, 6.42], [2.286, 0.317, 6.413], [1.471, 7.931, 7.682], [6.609, 5.971, 8.769], [3.157, 4.156, 8.15], [2.984, 5.409, 12.053], [2.415, 4.026, 14.536], [1.293, 8.14, 9.303], [4.551, 5.883, 11.997], [5.326, 6.929, 8.394], [5.747, 4.28, 6.611], [1.882, 6.362, 12.665], [3.699, 2.698, 7.609], [0.947, 9.201, 10.491], [5.085, 3.632, 10.817], [3.79, 0.089, 5.777], [5.747, 4.968, 11.414], [8.681, 3.822, 6.444], [6.807, 9.943, 8.763], [10.128, 10.024, 10.028], [4.406, 9.088, 11.648], [4.597, 8.189, 6.224], [6.177, 4.528, 8.162], [0.676, 4.201, 8.788], [4.135, 2.42, 10.341], [8.748, 3.639, 8.064], [8.982, 10.395, 5.556], [3.03, 4.095, 13.014], [6.619, 5.848, 10.348], [1.889, 9.407, 7.125], [8.011, 6.479, 8.048], [9.836, 2.186, 9.95], [7.752, 0.658, 9.312], [2.159, 4.158, 9.436], [4.516, 2.015, 8.828], [3.073, 0.137, 13.286], [9.978, 0.842, 7.772], [9.97, 1.032, 6.157], [5.452, 10.163, 7.873], [8.366, 7.775, 5.733], [2.546, 2.806, 10.274], [2.732, 6.909, 7.43], [2.21, 10.227, 10.706], [0.962, 0.732, 5.549], [4.909, 6.958, 16.439], [4.334, 1.168, 11.31], [1.184, 7.67, 13.281], [9.45, 2.54, 5.797], [2.49, 1.681, 7.287], [6.564, 7.755, 12.355], [7.912, 9.303, 6.074], [6.0, 9.039, 11.52], [6.468, 8.96, 9.992], [9.066, 6.73, 6.788], [8.524, 4.914, 12.029], [4.341, 6.862, 7.084], [4.889, 5.607, 6.18], [3.446, 10.397, 11.708], [9.337, 5.275, 6.106], [9.72, 3.672, 9.354], [7.663, 0.257, 14.385], [0.046, 7.358, 7.118], [2.494, 5.31, 10.495], [9.119, 4.602, 10.559], [7.828, 9.237, 7.708], [10.22, 9.224, 22.549], [2.313, 5.4, 15.325], [10.501, 2.108, 20.473], [0.833, 0.474, 22.269], [7.551, 7.474, 23.64], [6.4, 2.224, 24.079], [4.96, 2.222, 22.56], [3.592, 9.216, 24.022], [5.313, 0.17, 18.102], [1.148, 5.725, 24.085], [4.37, 9.573, 15.212], [6.4, 5.728, 24.079], [3.828, 5.023, 17.947], [7.629, 5.355, 16.951], [7.552, 3.975, 23.645], [3.591, 5.719, 24.033], [9.655, 9.091, 20.502], [0.833, 3.973, 22.272], [10.217, 2.225, 22.552], [0.863, 9.992, 17.174], [3.555, 0.473, 22.074], [6.08, 3.972, 22.263], [3.592, 2.215, 24.038], [7.248, 9.203, 16.806], [10.219, 5.725, 22.548], [2.009, 1.102, 17.735], [1.148, 2.222, 24.089], [4.168, 2.386, 18.243], [4.989, 2.073, 20.452], [4.78, 9.245, 20.462], [8.648, 8.985, 12.837], [3.967, 7.508, 19.915], [2.453, 2.97, 17.421], [2.183, 6.886, 19.351], [8.771, 3.71, 17.104], [6.082, 7.471, 22.254], [4.963, 5.72, 22.559], [3.558, 7.46, 22.073], [8.839, 2.228, 24.017], [10.774, 7.666, 19.391], [8.801, 3.503, 19.016], [2.192, 3.541, 19.509], [2.3, 7.47, 23.658], [2.298, 3.969, 23.665], [8.808, 3.974, 22.06], [0.435, 3.848, 17.616], [5.848, 5.679, 17.774], [8.808, 0.478, 22.06], [7.549, 0.475, 23.642], [10.383, 5.822, 20.329], [4.146, 3.886, 19.837], [8.839, 9.225, 24.01], [10.65, 3.953, 19.671], [7.671, 0.342, 19.462], [8.292, 0.273, 16.314], [3.556, 3.962, 22.081], [1.149, 9.222, 24.086], [4.965, 9.221, 22.551], [8.933, 7.589, 18.537], [2.3, 0.47, 23.66], [9.79, 9.557, 15.913], [0.836, 7.475, 22.264], [6.278, 1.828, 18.744], [6.4, 9.224, 24.072], [8.84, 5.728, 24.012], [3.54, 8.711, 18.091], [8.81, 7.472, 22.057], [7.448, 2.07, 17.067], [5.908, 7.455, 18.773], [6.078, 0.474, 22.258], [9.666, 0.481, 19.775], [5.257, 8.905, 17.002], [2.567, 8.33, 14.013], [9.705, 4.982, 15.439], [4.779, 5.74, 20.435], [9.265, 7.364, 16.166], [9.371, 4.064, 13.101], [3.051, 2.919, 15.502], [2.712, 6.675, 16.977], [8.99, 0.936, 12.295], [1.042, 9.733, 19.21], [9.934, 3.79, 14.523], [9.267, 2.612, 15.236], [7.528, 8.5, 19.965], [0.886, 3.438, 14.226], [3.489, 0.374, 19.407], [1.965, 10.259, 15.456], [6.056, 3.933, 18.822], [8.059, 0.026, 12.94], [7.941, 7.61, 13.089], [3.014, 9.715, 14.541], [0.765, 7.84, 17.314], [6.673, 10.355, 12.198], [10.56, 7.442, 14.333], [7.714, 7.277, 14.508], [9.788, 0.72, 17.766]]}, "notes_on_the_results": {"known_limit": "Where our DFT code holds a lanthanide's 4f shell in the core, it uses pslibrary's PAW files with an added f projector. That projector was set by agreement with VASP, so a repeat in VASP isn't wholly independent. "}, "run_times": ["melt and quench of 2 cells with the learned potential PET-MAD, 64 runs (168 atoms): 2,572 to 6,268 s each on 4 vCPUs (AMD EPYC, Intel Xeon).", "r²SCAN relaxation in our DFT code, 128 runs (168 atoms): 143 to 1,090 s each on 16 vCPUs (AMD EPYC, Intel Xeon).", "HSE06 single point in our DFT code, 4 runs (168 atoms): 658 to 1,428 s each on 16 vCPUs (AMD EPYC, Intel Xeon)."]}